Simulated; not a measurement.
{"formula": "Ba3PdP", "space_group": "P2_1/c", "property": "Bader charges", "method": {"name": "r²SCAN+rVV10, with Bader's analysis of the density", "program": "our DFT code", "known_error": "In our tests on over 100 crystals, our DFT code's and VASP's mean charges of an element differed by 0.01 e in the median, and by about 0.3 e at most, in perchlorates, where our DFT code's match a calculation with all the electrons."}, "notes": ["Sites are numbered by element in the order of the structure's list, and are given only where an element's atoms differ by 0.05 e or more.", "A Bader charge is not an oxidation state: in a salt it's usually smaller, and in an alloy it also counts how the atoms share the space.", "Our own script averages the atoms' charges, and gives any maximum of the density on a bond between two like atoms of a non-metal or metalloid to those atoms.", "Electrons between the atoms, as in an electride, count as an atom's unless the density has a maximum there."], "caution": "The crystal's structure or ground state is in some doubt; see the notes after the results.", "values": {"mean_charges_e": {"Ba": 1.12, "Pd": -1.46, "P": -1.9}, "charges_of_unlike_sites_e": {"Ba1": 1.04, "Ba2": 1.12, "Ba3": 1.2}, "mean_basin_volumes_Å3": {"Ba": 31.8, "Pd": 39.1, "P": 40.1}}, "structure": {"cell": {"a": 9.53, "b": 8.38, "c": 8.857, "beta": 98.73}, "sites": [["Ba", "4e", 0.0752, 0.0061, 0.2095], ["Ba", "4e", 0.2945, 0.1293, 0.5972], ["Ba", "4e", 0.374, 0.7019, 0.4841], ["Pd", "4e", 0.0528, 0.6664, 0.0167], ["P", "4e", 0.419, 0.0544, 0.2705]], "relaxed_in": "r²SCAN+rVV10", "starting_structure": "a calculated one from the Alexandria database"}, "ground_state": {"method": "r²SCAN+rVV10", "program": "our DFT code", "energy_above_hull_meV_per_atom": 33, "magnetic_order": "ferromagnetic", "kind_of_order_is_decided_in_this_method": false}, "notes_on_the_results": {"notes": ["The remaining notes are on the crystal's structure and ground state.", "The magnetic order is undecided, since a rougher run with opposed spins, which are slight within the atomic spheres, ended near or below parallel spins and wasn't followed up. DFT often gives a metal weak moments that the real one lacks, so this one's may not be real."]}, "run_times": {"this_property": ["Our DFT code, r²SCAN+rVV10 single point with Bader charges (20 atoms, 126 k-points, spin-polarised): 2.3 min on 16 vCPUs (AMD EPYC)."]}}